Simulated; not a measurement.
{"series": "direct exchange between the top two layers, as the crystal changes (dopant: As; face: (001)-2×1; cover: none)", "what_changes": "the crystal", "about": "These values are gathered from the members' own records, and the series may have further members that aren't given here. A pair of members is compared in the methods that have both. The methods disagree on it if two put it in opposite orders, each by more than any stated margin, and it's otherwise too close to tell if one is within that margin. Signs are counted likewise. A percentage is null where the mean size is within the margin. Agreement between methods doesn't show that they're right.", "quantities": [{"quantity": "the barrier from the lowest earlier minimum on the surface to the saddle, in eV", "methods_and_checks": ["Plane-wave PAW DFT on slabs in the DFT code, with no zero-point terms. A learned potential proposed the structures, r²SCAN+rVV10 converged them, and any other method is a single point on those. This sort of step hasn't been checked against measurements. Where 17 of our saddles' energies from the gas were set against experiments, mostly for small molecules on silicon and metals, r²SCAN+rVV10 was off by 0.38 eV on average (70% of their mean size), and too low in 16. On the same structures the error was 0.30 eV (55%) in rev-vdW-DF2, 0.28 eV (51%) in RPBE. RPBE has no dispersion term, so can put a state that dispersion binds, as it does a large adsorbed molecule, far too high. The methods' agreement is therefore also counted without it."], "members": [{"member": "Ge", "note": "The program warned of one of its states in HSE06-D3(BJ).", "r²SCAN+rVV10": 1.29, "HSE06-D3(BJ)": 1.42, "rev-vdW-DF2": 1.04, "RPBE": 1.02}, {"member": "Si", "note": "Its own record lists a doubt. In one of its states a bare dimer is flat, and the methods disagree on what that costs. The program warned of one of its states in HSE06-D3(BJ).", "r²SCAN+rVV10": 1.07, "HSE06-D3(BJ)": 1.3, "rev-vdW-DF2": 1.07, "RPBE": 1.02}], "agreement": {"margin": 0.03, "all methods but RPBE": {"on_each_member's_sign": {"agree": 2, "disagree": 0}, "on_each_pair's_order": {"agree": 0, "disagree": 0, "too_close_to_tell": 1}}, "all methods": {"on_each_member's_sign": {"agree": 2, "disagree": 0}, "on_each_pair's_order": {"agree": 0, "disagree": 0, "too_close_to_tell": 1}}, "HSE06-D3(BJ) against r²SCAN+rVV10": {"on_each_member's_sign": {"agree": 2, "disagree": 0}, "on_each_pair's_order": {"agree": 1, "disagree": 0}, "mean_difference": 0.18, "mean_absolute_difference_as_percent_of_the_mean_size": 15.3, "mean_absolute_difference_in_changes_between_members_as_percent_of_their_mean_size": 45.5}, "rev-vdW-DF2 against r²SCAN+rVV10": {"on_each_member's_sign": {"agree": 2, "disagree": 0}, "on_each_pair's_order": {"agree": 0, "disagree": 0, "too_close_to_tell": 1}, "mean_difference": -0.125, "mean_absolute_difference_as_percent_of_the_mean_size": 10.6, "mean_absolute_difference_in_changes_between_members_as_percent_of_their_mean_size": 113.6}, "RPBE against r²SCAN+rVV10": {"on_each_member's_sign": {"agree": 2, "disagree": 0}, "on_each_pair's_order": {"agree": 0, "disagree": 0, "too_close_to_tell": 1}, "mean_difference": -0.16, "mean_absolute_difference_as_percent_of_the_mean_size": 13.6, "mean_absolute_difference_in_changes_between_members_as_percent_of_their_mean_size": 100.0}}}, {"quantity": "the largest rise on the whole way from the reactants to the products, any desorption included, in eV", "methods_and_checks": ["Plane-wave PAW DFT on slabs in the DFT code, with no zero-point terms. A learned potential proposed the structures, r²SCAN+rVV10 converged them, and any other method is a single point on those. This sort of step hasn't been checked against measurements. Where 17 of our saddles' energies from the gas were set against experiments, mostly for small molecules on silicon and metals, r²SCAN+rVV10 was off by 0.38 eV on average (70% of their mean size), and too low in 16. On the same structures the error was 0.30 eV (55%) in rev-vdW-DF2, 0.28 eV (51%) in RPBE. RPBE has no dispersion term, so can put a state that dispersion binds, as it does a large adsorbed molecule, far too high. The methods' agreement is therefore also counted without it."], "members": [{"member": "Ge", "note": "The program warned of one of its states in HSE06-D3(BJ).", "r²SCAN+rVV10": 1.29, "HSE06-D3(BJ)": 1.42, "rev-vdW-DF2": 1.04, "RPBE": 1.02}, {"member": "Si", "note": "Its own record lists a doubt. In one of its states a bare dimer is flat, and the methods disagree on what that costs. The program warned of one of its states in HSE06-D3(BJ).", "r²SCAN+rVV10": 1.07, "HSE06-D3(BJ)": 1.3, "rev-vdW-DF2": 1.07, "RPBE": 1.02}], "agreement": {"margin": 0.03, "all methods but RPBE": {"on_each_member's_sign": {"agree": 2, "disagree": 0}, "on_each_pair's_order": {"agree": 0, "disagree": 0, "too_close_to_tell": 1}}, "all methods": {"on_each_member's_sign": {"agree": 2, "disagree": 0}, "on_each_pair's_order": {"agree": 0, "disagree": 0, "too_close_to_tell": 1}}, "HSE06-D3(BJ) against r²SCAN+rVV10": {"on_each_member's_sign": {"agree": 2, "disagree": 0}, "on_each_pair's_order": {"agree": 1, "disagree": 0}, "mean_difference": 0.18, "mean_absolute_difference_as_percent_of_the_mean_size": 15.3, "mean_absolute_difference_in_changes_between_members_as_percent_of_their_mean_size": 45.5}, "rev-vdW-DF2 against r²SCAN+rVV10": {"on_each_member's_sign": {"agree": 2, "disagree": 0}, "on_each_pair's_order": {"agree": 0, "disagree": 0, "too_close_to_tell": 1}, "mean_difference": -0.125, "mean_absolute_difference_as_percent_of_the_mean_size": 10.6, "mean_absolute_difference_in_changes_between_members_as_percent_of_their_mean_size": 113.6}, "RPBE against r²SCAN+rVV10": {"on_each_member's_sign": {"agree": 2, "disagree": 0}, "on_each_pair's_order": {"agree": 0, "disagree": 0, "too_close_to_tell": 1}, "mean_difference": -0.16, "mean_absolute_difference_as_percent_of_the_mean_size": 13.6, "mean_absolute_difference_in_changes_between_members_as_percent_of_their_mean_size": 100.0}}}, {"quantity": "the reaction energy, in eV", "methods_and_checks": ["Plane-wave PAW DFT on slabs in the DFT code, with no zero-point terms. A learned potential proposed the structures, r²SCAN+rVV10 converged them, and any other method is a single point on those. This sort of step hasn't been checked against measurements. Where 17 of our saddles' energies from the gas were set against experiments, mostly for small molecules on silicon and metals, r²SCAN+rVV10 was off by 0.38 eV on average (70% of their mean size), and too low in 16. On the same structures the error was 0.30 eV (55%) in rev-vdW-DF2, 0.28 eV (51%) in RPBE. RPBE has no dispersion term, so can put a state that dispersion binds, as it does a large adsorbed molecule, far too high. The methods' agreement is therefore also counted without it."], "members": [{"member": "Ge", "note": "The program warned of one of its states in HSE06-D3(BJ).", "r²SCAN+rVV10": -0.52, "HSE06-D3(BJ)": -0.48, "rev-vdW-DF2": -0.35, "RPBE": -0.43}, {"member": "Si", "note": "Its own record lists a doubt. In one of its states a bare dimer is flat, and the methods disagree on what that costs. The program warned of one of its states in HSE06-D3(BJ).", "r²SCAN+rVV10": -1.0, "HSE06-D3(BJ)": -0.95, "rev-vdW-DF2": -0.83, "RPBE": -0.87}], "agreement": {"margin": 0.03, "all methods but RPBE": {"on_each_member's_sign": {"agree": 2, "disagree": 0}, "on_each_pair's_order": {"agree": 1, "disagree": 0}}, "all methods": {"on_each_member's_sign": {"agree": 2, "disagree": 0}, "on_each_pair's_order": {"agree": 1, "disagree": 0}}, "HSE06-D3(BJ) against r²SCAN+rVV10": {"on_each_member's_sign": {"agree": 2, "disagree": 0}, "on_each_pair's_order": {"agree": 1, "disagree": 0}, "mean_difference": 0.045, "mean_absolute_difference_as_percent_of_the_mean_size": 5.9, "mean_absolute_difference_in_changes_between_members_as_percent_of_their_mean_size": 2.1}, "rev-vdW-DF2 against r²SCAN+rVV10": {"on_each_member's_sign": {"agree": 2, "disagree": 0}, "on_each_pair's_order": {"agree": 1, "disagree": 0}, "mean_difference": 0.17, "mean_absolute_difference_as_percent_of_the_mean_size": 22.4, "mean_absolute_difference_in_changes_between_members_as_percent_of_their_mean_size": 0.0}, "RPBE against r²SCAN+rVV10": {"on_each_member's_sign": {"agree": 2, "disagree": 0}, "on_each_pair's_order": {"agree": 1, "disagree": 0}, "mean_difference": 0.11, "mean_absolute_difference_as_percent_of_the_mean_size": 14.5, "mean_absolute_difference_in_changes_between_members_as_percent_of_their_mean_size": 8.3}}}]}